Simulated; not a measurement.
{"formula": "C20H20AsF6O4S12", "space_group": "P-1", "property": "plasma frequency and Fermi velocity", "method": {"name": "r²SCAN+rVV10", "program": "The DFT code and BoltzTraP2 26.3.1", "known_error": "In our tests on 28 metals, its plasma frequencies missed the measured ones by 13% in the median and were mostly too high, most of all in the magnets Fe and FeSn, at 1.7 and 2.6 times the measured."}, "notes": ["BoltzTraP2 interpolated the bands from 422 irreducible k-points. The sums over the Fermi surface are at 300 K, without spin–orbit coupling. The plasma frequency is Drude's, unscreened. All electrons are taken to have one mean free path λ, which isn't calculated. Correlations that make electrons heavier are left out."], "caution": "Some of these results are doubtful; see the notes after them.", "values": {"plasma_frequency_eV": 0.6, "rms_fermi_velocity_1e5_m_per_s": 1.51, "resistivity_times_mean_free_path_1e-16_ohm_m2": 223, "lowest_plasma_frequency_eV": 0.02, "highest_plasma_frequency_eV": 0.99, "resistivity_times_mean_free_path_along_best_axis_1e-16_ohm_m2": 83.0, "resistivity_times_mean_free_path_along_worst_axis_1e-16_ohm_m2": null}, "structure": {"cell": {"a": 5.507, "b": 9.371, "c": 15.672, "alpha": 102.8, "beta": 98.07, "gamma": 107.39}, "sites": [["C", "2i", 0.2796, 0.5978, 0.0942], ["C", "2i", 0.3321, 0.4332, 0.1801], ["C", "2i", 0.3911, 0.9365, 0.2643], ["C", "2i", 0.3584, 0.3606, 0.6387], ["C", "2i", 0.4204, 0.9193, 0.7492], ["C", "2i", 0.3772, 0.5196, 0.8199], ["C", "2i", 0.4111, 0.5323, 0.3604], ["C", "2i", 0.4319, 0.3406, 0.9004], ["C", "2i", 0.4852, 0.2537, 0.492], ["C", "2i", 0.4855, 0.1665, 0.4096], ["H", "2i", 0.1856, 0.4958, 0.0361], ["H", "2i", 0.1886, 0.6847, 0.089], ["H", "2i", 0.2325, 0.3309, 0.122], ["H", "2i", 0.2403, 0.8718, 0.2033], ["H", "2i", 0.2749, 0.9463, 0.7843], ["H", "2i", 0.334, 0.2372, 0.8431], ["H", "2i", 0.3139, 0.6206, 0.8274], ["H", "2i", 0.4886, 0.8602, 0.2852], ["H", "2i", 0.3905, 0.3119, 0.9616], ["H", "2i", 0.5241, 0.861, 0.7859], ["As", "1a", 0, 0, 0], ["O", "2i", 0.2348, 0.554, 0.1745], ["O", "2i", 0.3222, 0.4593, 0.8915], ["S", "2i", 0.1596, 0.375, 0.7142], ["S", "2i", 0.2493, 0.3624, 0.2739], ["S", "2i", 0.2248, 0.9981, 0.3502], ["S", "2i", 0.2437, 0.191, 0.5496], ["S", "2i", 0.2482, 0.7879, 0.6391], ["S", "2i", 0.2618, 0.5744, 0.4491], ["F", "2i", 0.0694, 0.832, 0.0052], ["F", "2i", 0.0238, 0.9659, 0.8878], ["F", "2i", 0.3304, 0.1095, 0.0348]], "relaxed_in": "r²SCAN+rVV10", "starting_structure": "a measured one from the Crystallography Open Database"}, "ground_state": {"method": "r²SCAN+rVV10", "program": "dft", "energy_above_hull_meV_per_atom": 246, "magnetic_order": "none"}, "notes_on_the_results": {"notes": ["The plasma frequency is 0.99 eV at 4° from a, 0.27 at 13° from b and 0.02 normal to the ab plane, with a root mean square of 0.60. On their own k-mesh, these sums have 0.069 states per eV and atom at the Fermi level.", "The resistivity times λ is 83.0 × 10⁻¹⁶ Ω m² at 2° from a, 722 at 15° from b and over 100000 normal to the ab plane, with a harmonic mean of 223. A product of over 999 isn't given as a value, since it is only rough, and the k-mesh's noise can make it far too low.", "A plasma frequency under 0.2 eV may be mostly the k-mesh's noise.", "The remaining notes are on the crystal's structure and ground state.", "Its volume ends 7% smaller than in the measured structure from which it began. The calculation leaves out thermal and zero-point expansion.", "The ground state's Fermi level lies about 0.4 eV above a gap of about 0.9 eV, with 3 electrons between them for every 63 atoms, and about 0.2 eV below a gap of about 1.8 eV, with 1 hole between them for every 63 atoms. A functional without exact exchange, or a high symmetry, can spread out a carrier that the real crystal traps."]}, "run_times": {"this_property": ["r²SCAN+rVV10 single point with band energies, 5 runs (63 atoms, 80 k-points): from 86 s (bands at 68 k-points) to 3.0 min (bands at 422 k-points) on 16 vCPUs (Intel Xeon), summing to 12 min.", "BoltzTraP2, band interpolation and Boltzmann transport, 3 runs (63 atoms, 2 bands): from 2 s (68 irreducible k-points) to 2 s (422 irreducible k-points) on 4 vCPUs (AMD EPYC), summing to 6 s.", "Together these used 3.1 vCPU-hours."]}}